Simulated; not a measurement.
{"formula": "Pb3Br5Cl", "space_group": "C2/m", "property": "orbital make-up of the electronic states", "method": {"name": "r²SCAN+rVV10, with Löwdin's projections of the states", "program": "our DFT code", "known_error": "In our tests on 61 crystals, our DFT code and VASP agreed within 0.05 eV on a centre and 1 point on a share nine times in ten, but another choice of orbitals often changes a share by 10 to 60% of itself, and typically moves a centre by 0.1 eV, or by 0.3 for an early metal's d and 0.7 for a metal's p."}, "notes": ["Our DFT code projects the states on free atoms' orbitals, made orthogonal by Löwdin's method, and our own script averages over energy, so counts and shares are approximate.", "A shell's centre is the mean energy of the middle 80% of its filled states, over all its element's atoms, and its marks are the means around their 10% and 90% points. Its count includes its share of the bonds, so a formally empty shell has one too.", "Energies are from the valence-band top, and states are counted down to −17 eV. A shell may have gaps between its marks, so its centre is a mean and needn't be a level. Weight in a distant band can pull a mark far out, and the centre too.", "The shares of the highest filled and the lowest empty state are means over any states that are degenerate with them. Those within 0.3 eV can differ, since a flatter band nearby can outweigh that state.", "The rest of the states lies in shells that aren't named, such as most elements' outer s, or in no orbital, as between the atoms.", "These states are calculated without spin–orbit coupling, which would split Br 4p and Pb 6p.", "The remaining notes are on the crystal's structure and ground state.", "Without spin–orbit coupling, the gap in r²SCAN+rVV10 of a halide of Tl or Pb is typically about 10% too narrow.", "With spin–orbit coupling a gap in r²SCAN+rVV10 is usually too narrow, so it needn't be nearer the real one than the gap without."], "structure": {"cell": {"a": 13.225, "b": 9.968, "c": 10.745, "beta": 111.66}, "sites": [["Pb", "2a", 0, 0, 0], ["Pb", "2c", 0, 0, 0.5], ["Pb", "4i", 0.3174, 0, 0.3523], ["Pb", "4i", 0.3356, 0, 0.8352], ["Br", "4g", 0, 0.2999, 0], ["Br", "4i", 0.2402, 0, 0.0517], ["Br", "4i", 0.4576, 0, 0.6511], ["Br", "8j", 0.1792, 0.1978, 0.6449], ["Cl", "4i", 0.0813, 0, 0.2876]], "relaxed_in": "r²SCAN+rVV10", "starting_structure": "a calculated one from the Alexandria database"}, "values": {"filled_shells": {"Pb 6s": {"electrons_per_atom": 2.0, "centre_eV": -6.47, "lower_mark_eV": -8.0, "upper_mark_eV": -0.7}, "Pb 6p": {"electrons_per_atom": 1.3, "centre_eV": null, "lower_mark_eV": null, "upper_mark_eV": -1.7}, "Br 4p": {"electrons_per_atom": 5.4, "centre_eV": -1.66, "lower_mark_eV": -3.3, "upper_mark_eV": -0.7}, "Cl 3p": {"electrons_per_atom": 5.5, "centre_eV": -2.17, "lower_mark_eV": -3.8, "upper_mark_eV": -1.1}}, "shares_within_0.3_eV_of_the_valence_band_top_percent": {"Br 4p": 69, "Pb 6s": 21, "Cl 3p": 8, "Pb 6p": 2, "the rest": 1}, "shares_within_0.3_eV_of_the_conduction_band_bottom_percent": {"Pb 6p": 83, "Br 4p": 3, "Cl 3p": 1, "the rest": 13}, "shares_of_the_highest_filled_state_percent": {"Br 4p": 66, "Pb 6s": 24, "Cl 3p": 8, "Pb 6p": 1, "the rest": 1}, "shares_of_the_lowest_empty_state_percent": {"Pb 6p": 87, "Br 4p": 1, "the rest": 12}}, "ground_state": {"method": "r²SCAN+rVV10", "program": "our DFT code", "energy_above_hull_meV_per_atom": 69, "magnetic_order": "none"}, "notes_on_the_results": {"notes": ["Part of Pb 6p lies far down, among the s bands, which pull its lower mark down to −14.1 eV, and can pull its centre too, which comes out at −4.03 eV, so neither is given as a value."]}, "run_times": {"this_property": ["Our DFT code, r²SCAN+rVV10 single point with density of states (18 atoms, 48 k-points, 294-point k-mesh for the density of states): 57 s on 16 vCPUs (Intel Xeon)."]}}